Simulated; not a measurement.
{"material": "amorphous SiO₂/largely crystalline HfO₂ with an oxide layer of 50% Mo and 50% Tm", "family": "dipole layers between amorphous silica and largely crystalline hafnia", "design": {"dopant": "Mo", "codopant": "Tm", "share": 50}, "added_cations_1e14_per_cm2": {"Mo": 3.63, "Tm": 3.63}, "method": "Learned potentials made this structure. NEP89 quenched the two films, and PET-MAD relaxed them, and then, with every mass set to 25 u, melted the middle of the stack at 5000 K, held it at 3200 K for 4.5 ps, cooled it to 1400 K in 9 ps and then to 100 K, and relaxed it. r²SCAN in our DFT code at 500 eV (PAW, Γ point, dipole correction) then relaxed it for up to 12 steps, towards 0.12 eV/Å. Atoms tagged 0 stayed where the potentials put them, and those tagged 2 moved as one body. The undoped stacks' and crystalline oxides' values were calculated beforehand in our DFT code, with the same PAW files. A threshold shift is the vacuum step of a blank, which is the same stack with a layer of HfO₂, less this stack's. The learned potential is poor for open 4f shells, so it melted Lu in place of Tm, and only the DFT relaxation tells the two apart. There Tm is trivalent, with its 4f electrons held in the core, so their levels are left out of the gap.", "check_against_measurements": "This method missed its check: for six elements, differences between mean shifts were 0.32 V off, where 0.25 was allowed and predicting no change gives 0.44. That supports a large change's direction, and not its size. The other quantities are unchecked. No measured shift was compared for Mo. No measured shift was compared for Tm.", "limits": "There is no silicon channel, gate metal or fixed charge, and the layer was put at the interface by hand. The potentials have no explicit long-range electrostatics. PET-MAD's energies favour large dipoles more than r²SCAN's do, so it probably exaggerates differences between layers. The slab's free faces can set its gap. The melt's height is fixed by an assumed volume for each oxide, which the added thickness mostly repeats.", "note": "This is one small glass. Its step scatters from glass to glass by 0.6 to 1.2 V, depending on the layer, so only the mean of many is a prediction. A state's shares are as our DFT code divides it among the atoms, and another division would give other shares.", "caution": "Some of these results are doubtful; see the notes after them.", "zero_of_the_shifts": "The blank only adds HfO₂ to HfO₂, which should shift nothing, yet its vacuum step lies 0.26 ± 0.05 V from that of the stack with no layer, for an unknown cause. So the zero of these shifts is unsure by about that much, and those from the blank were mostly more negative than the measured ones. This layer's mean shift is negative from the blank and positive from the stack with no layer, so the calculation doesn't show which way it moves a threshold.", "threshold_shift_of_all_cells_V": {"mean": -0.023, "standard_error": 0.073, "cells": 126, "mean_from_the_stack_with_no_layer": 0.239}, "r2SCAN": {"vacuum_step_hafnia_less_silica_eV": -0.646, "slab_gap_eV": 1.417, "highest_filled_state_shares": {"Si": 0.0, "O": 0.96, "Hf": 0.04, "Mo": 0.0, "Tm": 0.0}, "lowest_empty_state_shares": {"Si": 0.0, "O": 0.37, "Hf": 0.03, "Mo": 0.59, "Tm": 0.0}, "threshold_shift_V": -0.205, "largest_force_left_eV_per_angstrom": 0.071, "dopants": {"Mo": {"effective_coordination_number": 4.22, "oxygen_bond_angstrom": 1.802, "share_of_its_oxygens_on_Si": 0.0, "share_of_its_oxygens_on_Hf": 0.65}, "Tm": {"effective_coordination_number": 4.88, "oxygen_bond_angstrom": 2.179, "share_of_its_oxygens_on_Si": 0.56, "share_of_its_oxygens_on_Hf": 0.39}}, "Si_O_Si_bridges": 43, "oxygens_on_one_Si": 10, "O_O_bonds": 0}, "structure_from_the_learned_potentials": {"cell_angstrom": [10.5, 10.5, 30.0], "elements": "Si O Si O O O O O O Si O O O O Si Si O Si O Si O O O O Si O Si Si O O Si O O Si Si Si O O O Si O Si O O O Si Si Si Si O O O O O O O O O O O Si Si O O Si O O Si O O O O O O O Hf Hf O O Hf O O O Hf O O Hf O Hf O O Hf O Hf O O Hf Hf O O Hf O O Hf O O O O Hf Hf Hf O O O O O Hf O Hf O O O O O O O O Hf Hf O O O Hf Hf Hf O O O O O O Hf Hf O Mo O O Tm Mo Mo Tm O O O Mo O O Tm O O O O O O O O O Tm O O", "tags": "00010100001101010001111001111001111101100101001000011001000111011110001111212111112121212121211111221211212122221112212222211211122122121222122211111111111111111111111111", "positions_angstrom": [[9.522, 5.212, 6.446], [1.116, 10.161, 7.657], [8.882, 2.516, 6.44], [2.012, 9.678, 11.817], [2.77, 6.05, 5.614], [8.185, 3.188, 12.376], [8.828, 3.955, 5.663], [6.67, 3.954, 9.012], [2.35, 8.626, 5.732], [1.227, 9.735, 6.067], [8.626, 7.972, 12.274], [9.526, 5.516, 12.489], [7.623, 1.512, 6.173], [4.488, 8.146, 10.213], [9.323, 7.994, 6.386], [3.376, 4.401, 9.183], [2.025, 3.406, 5.352], [4.542, 7.228, 8.897], [2.175, 1.933, 7.402], [8.979, 0.169, 15.472], [8.512, 1.19, 10.622], [0.684, 1.852, 9.489], [2.024, 1.782, 11.706], [5.944, 7.46, 8.078], [6.15, 8.318, 6.698], [1.806, 1.32, 15.614], [7.541, 7.892, 11.052], [9.771, 7.875, 9.494], [2.817, 0.423, 9.59], [8.635, 5.38, 7.814], [1.447, 2.0, 5.945], [7.196, 9.415, 10.564], [6.206, 2.275, 10.923], [4.802, 7.408, 11.675], [9.286, 4.136, 11.718], [1.262, 2.807, 10.673], [1.71, 0.561, 5.224], [4.238, 3.078, 9.469], [4.259, 0.616, 11.956], [3.375, 7.465, 6.182], [9.518, 6.581, 5.604], [7.503, 1.819, 11.772], [7.717, 8.217, 6.278], [4.287, 5.71, 9.461], [3.365, 7.484, 7.808], [2.111, 4.739, 6.328], [9.966, 7.056, 12.211], [8.258, 4.146, 8.789], [6.875, 0.624, 7.339], [3.033, 4.495, 7.623], [9.944, 7.774, 7.892], [7.152, 0.824, 12.924], [0.189, 3.286, 11.829], [5.924, 9.937, 6.791], [8.842, 2.826, 8.038], [9.742, 9.46, 9.874], [4.935, 7.755, 5.727], [0.576, 4.932, 6.826], [10.242, 9.147, 5.698], [0.181, 7.203, 10.71], [8.364, 10.31, 9.799], [5.779, 2.674, 9.442], [5.98, 1.523, 8.331], [8.309, 7.217, 9.8], [2.876, 0.385, 11.236], [9.047, 4.378, 10.161], [6.344, 6.917, 11.496], [1.67, 0.915, 8.555], [10.326, 1.927, 6.068], [8.086, 10.448, 8.184], [2.038, 4.105, 10.094], [0.445, 7.493, 13.424], [7.063, 0.428, 18.703], [8.714, 4.17, 17.507], [1.385, 4.722, 24.771], [2.724, 10.296, 16.457], [8.39, 6.167, 23.241], [1.452, 0.642, 18.145], [7.937, 8.702, 20.673], [9.794, 7.702, 20.537], [7.657, 6.387, 16.199], [5.82, 8.471, 17.188], [6.633, 2.331, 22.765], [7.778, 2.369, 18.33], [1.378, 2.278, 24.708], [10.101, 5.764, 19.285], [3.134, 3.574, 24.348], [1.573, 1.126, 21.08], [6.635, 3.581, 24.352], [3.558, 3.8, 16.258], [4.888, 9.972, 24.768], [10.15, 1.268, 20.696], [10.132, 7.574, 22.75], [3.356, 7.63, 20.63], [8.228, 0.941, 21.14], [2.728, 9.31, 19.988], [0.72, 7.82, 15.509], [3.184, 0.757, 19.84], [6.638, 10.301, 22.954], [8.391, 9.979, 24.766], [4.895, 3.472, 17.961], [3.138, 5.045, 22.956], [4.112, 0.138, 17.973], [6.612, 10.249, 20.572], [10.135, 10.3, 22.944], [9.766, 9.24, 15.826], [3.133, 2.324, 22.76], [9.741, 2.326, 19.108], [4.888, 0.916, 23.246], [10.138, 8.828, 24.334], [1.386, 0.912, 23.233], [10.127, 2.328, 22.754], [7.388, 10.406, 15.525], [4.872, 0.723, 20.988], [8.472, 6.3, 21.171], [8.386, 2.286, 24.717], [4.888, 6.163, 23.244], [10.244, 9.852, 19.999], [3.139, 8.826, 24.338], [6.648, 7.579, 22.759], [3.142, 7.572, 22.755], [3.14, 10.297, 22.947], [4.882, 4.724, 24.776], [9.366, 0.931, 16.952], [6.479, 3.421, 19.222], [1.388, 7.531, 24.703], [5.373, 8.603, 20.239], [10.376, 9.715, 17.988], [6.657, 7.049, 20.601], [8.398, 7.535, 24.716], [6.637, 5.052, 22.962], [6.17, 2.18, 16.973], [8.386, 0.92, 23.239], [1.387, 6.158, 23.237], [5.882, 0.051, 16.932], [4.881, 2.281, 24.721], [1.287, 6.871, 20.89], [4.893, 7.532, 24.714], [8.387, 4.729, 24.772], [10.137, 5.046, 22.952], [4.897, 6.257, 21.138], [6.643, 8.829, 24.344], [10.133, 3.575, 24.343], [1.389, 9.972, 24.758], [5.935, 6.768, 16.606], [7.412, 6.41, 18.728], [1.618, 4.108, 20.66], [0.941, 1.955, 13.752], [1.474, 5.262, 19.448], [8.914, 5.954, 17.749], [5.417, 10.418, 13.465], [2.995, 6.209, 19.154], [10.178, 6.343, 16.517], [0.672, 3.606, 15.334], [2.296, 4.432, 15.188], [4.529, 0.064, 15.431], [3.58, 6.48, 12.08], [0.611, 2.404, 17.266], [4.779, 8.542, 12.847], [9.713, 0.96, 14.297], [9.499, 7.967, 18.467], [5.105, 6.702, 15.139], [2.623, 3.806, 13.629], [1.369, 4.337, 17.91], [2.119, 6.212, 15.191], [5.17, 5.494, 17.623], [3.528, 2.609, 18.972], [2.544, 8.087, 12.97], [2.271, 8.982, 14.897], [1.445, 8.723, 17.225]]}, "structure_after_r2SCAN": {"cell_angstrom": [10.5, 10.5, 30.0], "elements": "Si O Si O O O O O O Si O O O O Si Si O Si O Si O O O O Si O Si Si O O Si O O Si Si Si O O O Si O Si O O O Si Si Si Si O O O O O O O O O O O Si Si O O Si O O Si O O O O O O O Hf Hf O O Hf O O O Hf O O Hf O Hf O O Hf O Hf O O Hf Hf O O Hf O O Hf O O O O Hf Hf Hf O O O O O Hf O Hf O O O O O O O O Hf Hf O O O Hf Hf Hf O O O O O O Hf Hf O Mo O O Tm Mo Mo Tm O O O Mo O O Tm O O O O O O O O O Tm O O", "tags": "00010100001101010001111001111001111101100101001000011001000111011110001111212111112121212121211111221211212122221112212222211211122122121222122211111111111111111111111111", "positions_angstrom": [[9.522, 5.212, 6.446], [1.116, 10.161, 7.657], [8.882, 2.516, 6.44], [2.007, 9.735, 11.935], [2.77, 6.05, 5.614], [8.172, 3.187, 12.369], [8.828, 3.955, 5.663], [6.67, 3.954, 9.012], [2.35, 8.626, 5.732], [1.227, 9.735, 6.067], [8.59, 7.97, 12.25], [9.502, 5.512, 12.482], [7.623, 1.512, 6.173], [4.464, 8.152, 10.206], [9.323, 7.994, 6.386], [3.378, 4.405, 9.182], [2.025, 3.406, 5.352], [4.542, 7.228, 8.897], [2.175, 1.933, 7.402], [8.827, 0.069, 15.442], [8.502, 1.199, 10.612], [0.684, 1.863, 9.48], [2.032, 1.798, 11.689], [5.944, 7.46, 8.078], [6.15, 8.318, 6.698], [1.674, 1.196, 15.583], [7.508, 7.905, 11.028], [9.754, 7.88, 9.489], [2.79, 0.394, 9.609], [8.635, 5.38, 7.814], [1.447, 2.0, 5.945], [7.174, 9.428, 10.543], [6.192, 2.282, 10.919], [4.782, 7.406, 11.664], [9.278, 4.129, 11.713], [1.266, 2.816, 10.665], [1.71, 0.561, 5.224], [4.231, 3.076, 9.455], [4.282, 0.626, 11.941], [3.375, 7.465, 6.182], [9.518, 6.581, 5.604], [7.486, 1.821, 11.761], [7.717, 8.217, 6.278], [4.297, 5.709, 9.454], [3.365, 7.484, 7.808], [2.111, 4.739, 6.328], [9.925, 7.053, 12.192], [8.258, 4.146, 8.789], [6.875, 0.624, 7.339], [3.033, 4.495, 7.623], [9.944, 7.774, 7.892], [7.147, 0.825, 12.911], [0.177, 3.274, 11.814], [5.924, 9.937, 6.791], [8.842, 2.826, 8.038], [9.733, 9.463, 9.883], [4.935, 7.755, 5.727], [0.576, 4.932, 6.826], [10.242, 9.147, 5.698], [0.156, 7.194, 10.701], [8.357, 10.316, 9.797], [5.774, 2.677, 9.436], [5.98, 1.523, 8.331], [8.286, 7.234, 9.779], [2.88, 0.395, 11.259], [9.049, 4.382, 10.157], [6.323, 6.925, 11.477], [1.67, 0.915, 8.555], [10.326, 1.927, 6.068], [8.086, 10.448, 8.184], [2.036, 4.12, 10.093], [0.384, 7.506, 13.403], [6.891, 0.324, 18.709], [8.581, 4.063, 17.508], [1.244, 4.57, 24.737], [2.581, 10.189, 16.466], [8.249, 6.015, 23.207], [1.297, 0.529, 18.107], [7.804, 8.556, 20.652], [9.649, 7.566, 20.511], [7.572, 6.304, 16.148], [5.768, 8.4, 17.175], [6.492, 2.18, 22.731], [7.613, 2.27, 18.397], [1.237, 2.127, 24.674], [9.955, 5.651, 19.257], [2.993, 3.423, 24.313], [1.432, 0.958, 21.05], [6.494, 3.43, 24.318], [3.377, 3.71, 16.301], [4.747, 9.821, 24.734], [10.012, 1.146, 20.679], [9.991, 7.422, 22.716], [3.222, 7.475, 20.6], [8.088, 0.812, 21.1], [2.61, 9.158, 19.949], [0.584, 7.724, 15.504], [3.048, 0.614, 19.842], [6.497, 10.149, 22.92], [8.25, 9.827, 24.732], [4.755, 3.42, 17.991], [2.997, 4.894, 22.922], [3.972, -0.02, 17.972], [6.475, 10.092, 20.568], [9.993, 10.149, 22.91], [9.603, 9.129, 15.779], [2.992, 2.172, 22.726], [9.597, 2.186, 19.08], [4.747, 0.764, 23.212], [9.997, 8.676, 24.3], [1.245, 0.761, 23.199], [9.986, 2.176, 22.72], [7.218, 10.342, 15.465], [4.732, 0.563, 20.97], [8.33, 6.156, 21.129], [8.245, 2.134, 24.683], [4.747, 6.012, 23.21], [10.102, 9.72, 19.972], [2.998, 8.675, 24.304], [6.507, 7.428, 22.725], [3.0, 7.421, 22.721], [2.999, 10.145, 22.913], [4.741, 4.573, 24.742], [9.186, 0.811, 16.928], [6.338, 3.373, 19.256], [1.246, 7.379, 24.669], [5.234, 8.452, 20.216], [10.204, 9.605, 17.972], [6.514, 6.898, 20.563], [8.256, 7.384, 24.682], [6.496, 4.9, 22.928], [6.015, 2.117, 17.023], [8.245, 0.768, 23.205], [1.246, 6.007, 23.203], [5.729, -0.021, 16.94], [4.74, 2.13, 24.687], [1.145, 6.704, 20.862], [4.752, 7.38, 24.68], [8.246, 4.578, 24.738], [9.996, 4.894, 22.918], [4.763, 6.105, 21.102], [6.502, 8.677, 24.31], [9.992, 3.424, 24.309], [1.248, 9.821, 24.724], [5.853, 6.71, 16.561], [7.28, 6.307, 18.669], [1.421, 3.929, 20.663], [0.858, 1.829, 13.723], [1.318, 5.099, 19.458], [8.787, 5.842, 17.714], [5.413, 10.409, 13.505], [2.86, 6.008, 19.157], [10.07, 6.222, 16.49], [0.552, 3.495, 15.267], [2.174, 4.333, 15.159], [4.392, 0.008, 15.437], [3.581, 6.455, 12.065], [0.438, 2.28, 17.209], [4.741, 8.544, 12.827], [9.61, 0.867, 14.298], [9.341, 7.845, 18.422], [5.015, 6.701, 15.094], [2.6, 3.689, 13.631], [1.18, 4.191, 17.917], [1.989, 6.116, 15.117], [5.054, 5.437, 17.55], [3.427, 2.461, 18.955], [2.517, 8.034, 13.008], [2.188, 8.856, 14.944], [1.267, 8.606, 17.219]]}, "notes_on_the_results": {"known_limit": "Where our DFT code holds a lanthanide's 4f shell in the core, it uses pslibrary's PAW files with an added f projector. That projector was set by agreement with VASP, so a repeat in VASP isn't wholly independent. "}, "run_times": ["melt and quench of 2 cells with the learned potential PET-MAD, 64 runs (170 atoms): 2,460 to 6,256 s each on 4 vCPUs (AMD EPYC, Intel Xeon).", "r²SCAN relaxation in our DFT code, 127 runs (170 atoms): 142 to 1,276 s each on 16 vCPUs (AMD EPYC, Intel Xeon).", "HSE06 single point in our DFT code, 4 runs (170 atoms): 620 to 1,234 s each on 16 vCPUs (AMD EPYC, Intel Xeon)."]}